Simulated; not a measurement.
{"formula": "LiLa2IrO6", "space_group": "P2_1/c", "property": "altermagnetism and spin splitting", "method": {"name": "r²SCAN", "program": "dft", "known_error": "Its classing of a given order agreed with a second analysis for all 137 antiferromagnets in our tests, so it is as sure as the calculated order and structure."}, "notes": ["These values belong to the calculated collinear order, which may well not be the real one, and another order would have others.", "In the calculated order, spins are parallel out to 5.53 Å, and opposed in half of the Ir–Ir pairs at 5.55 Å and in 2/3 at 5.63 Å. The real crystal's pattern can be another.", "The values leave out spin–orbit coupling.", "The remaining notes are on the crystal's structure and ground state.", "The magnetic orders were compared without spin–orbit coupling, which is strong on Ir, and can change which is lowest.", "r²SCAN can choose the wrong magnetic order, or give one to a crystal that really has none."], "caution": "The crystal's structure or ground state is in some doubt; see the notes after the results.", "values": {"is_altermagnet": false, "largest_spin_moment_within_a_sphere_μB": 0.8, "best_other_order_less_best_altermagnet_meV_per_magnetic_atom": -21}, "structure": {"cell": {"a": 5.528, "b": 5.627, "c": 9.566, "beta": 124.04}, "sites": [["Li", "2a", 0, 0, 0], ["La", "4e", 0.2366, 0.0505, 0.7456], ["Ir", "2d", 0.5, 0, 0.5], ["O", "4e", 0.1663, 0.1993, 0.4558], ["O", "4e", 0.2679, 0.7203, 0.4592], ["O", "4e", 0.3325, 0.0171, 0.2541]], "relaxed_in": "r²SCAN", "starting_structure": "a measured one from the Crystallography Open Database"}, "ground_state": {"method": "r²SCAN", "program": "dft", "energy_above_hull_meV_per_atom": 0, "magnetic_order": "antiferromagnetic"}, "notes_on_the_results": {"notes": ["It isn't an altermagnet, since a translation takes one spin's atoms to the other's, which makes the two spins' bands the same at every k-point. Of the orders that were searched, the best altermagnet lies 21 meV per Ir higher. That compares the best order of each sort on the structure and k-points of the search's rougher runs, and so leaves out what each gains by relaxing.", "The remaining notes are on the crystal's structure and ground state.", "The ground state's band edges weren't searched for again with spin–orbit coupling, so its gap with that may be too wide.", "Without a U, the gap in r²SCAN of a compound with moments on an open d shell can be several times too narrow.", "By the formula's charges, its Ir has four 5d electrons, and in an octahedron spin–orbit coupling usually leaves such an ion with no moment (J = 0). So the real crystal may well have no moments on Ir, and no order of them. In our tests K₂OsBr₆ and Ba₂YIrO₆ kept their moments even with the coupling, though both are really non-magnetic (Warzanowski et al., doi:10.1103/PhysRevB.108.125120, 2023; and Hammerath et al., arXiv:1707.06027, 2017)."]}}